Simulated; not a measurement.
{"formula": "Nb2RhIr9", "space_group": "P4/mmm", "property": "relaxed structure and formation energy", "method": {"name": "r²SCAN", "program": "dft", "known_error": "On alloys and other crystals with few anions or none in our tests, it missed measured formation enthalpies by 0.05 eV per atom and volumes by 1.5% on average. Its competing phases and elements may have used any of our builds. Put on one zero, their energies agreed within 0.13 meV per atom in nine of ten, but about one magnetic run in fifty ended in another state."}, "notes": ["A learned potential took the relaxation's first steps, and DFT finished it. No distortion of lower symmetry was looked for, except any that an order of spins or orbitals brings, so the crystal may be unstable against one.", "The values with spin–orbit coupling rest on a further run, with no atom moved. All the others leave it out.", "The hull is built from a list of measured and predicted phases of these elements, in the same method. Most of those were relaxed by a learned potential and then loosely by DFT, which in a few left the potential's cell as it was.", "In our tests the cohesive energies of 22 transition metals missed by 0.4 eV per atom on average, and a compound carries its elements' errors in proportion.", "The states at the Fermi level are averaged over about 0.1 eV.", "A label such as Ir1 counts that element's sites, in the structure's order.", "The formation energy is relative to bcc Nb, fcc Rh and fcc Ir.", "Our list of phases has no other structure of this formula, so none was compared."], "values": {"formation_energy_eV_per_atom": -0.423, "energy_above_hull_meV_per_atom": 42, "cohesive_energy_eV_per_atom": 7.29, "band_gap_eV": 0.0, "states_at_fermi_level_per_eV_per_atom": 0.73, "unenhanced_sommerfeld_coefficient_mJ_per_K2_per_mol_of_atoms": 1.72, "density_g_per_cm3": 19.13, "volume_Å3_per_atom": 14.6, "magnetic_order": "none", "formation_energy_with_spin_orbit_eV_per_atom": -0.423, "band_gap_with_spin_orbit_eV": 0.0, "states_at_fermi_level_with_spin_orbit_per_eV_per_atom": 0.66, "dimensions_of_bonding": 3, "is_polar": false, "nearest_neighbours_Å": {"Ir–Ir": 2.73, "Nb–Ir": 2.73, "Rh–Ir": 2.73}, "neighbours": {"Nb": "12 Ir (4 at 2.73, 4 at 2.74 and 4 at 2.77 Å) [cuboctahedron]", "Rh": "12 Ir (8 at 2.73 and 4 at 2.74 Å) [cuboctahedron]", "Ir1": "8 Ir at 2.73 Å and 4 Rh at 2.74 Å [cuboctahedron]", "Ir2": "8 Ir (4 at 2.74 and 4 at 2.75 Å) and 4 Nb at 2.77 Å [cuboctahedron]", "Ir3": "4 Nb at 2.74 Å and 8 Ir at 2.75 Å [cuboctahedron]", "Ir4": "2 Nb at 2.73 Å, 2 Rh at 2.73 Å and 8 Ir (2 at 2.73, 4 at 2.74 and 2 at 2.75 Å) [cuboctahedron]"}, "shortest_distances_of_other_pairs_Å": {"Nb–Rh": 3.85, "Nb–Nb": 3.88, "Rh–Rh": 3.88}, "lowest_mixture_of_other_formulas": [{"formula": "NbIr3", "space_group": "P6_3/mmc", "share_of_atoms": 0.667, "formation_energy_eV_per_atom": -0.687, "structure_is_by_analogy": true}, {"formula": "RhIr2", "space_group": "Immm", "share_of_atoms": 0.208, "formation_energy_eV_per_atom": -0.027, "structure_is_from": "Alexandria"}, {"formula": "RhIr8", "space_group": "I4/mmm", "share_of_atoms": 0.125, "formation_energy_eV_per_atom": -0.012, "structure_is_from": "Alexandria"}], "energy_above_that_mixture_meV_per_atom": 42}, "structure": {"cell": {"a": 3.879, "c": 11.647}, "sites": [["Nb", "2g", 0, 0, 0.3304], ["Rh", "1a", 0, 0, 0], ["Ir", "1c", 0.5, 0.5, 0], ["Ir", "2e", 0, 0.5, 0.5], ["Ir", "2h", 0.5, 0.5, 0.3331], ["Ir", "4i", 0, 0.5, 0.1655]], "relaxed_in": "r²SCAN", "before_relaxation": {"source": "a calculated one from the Alexandria database", "space_group": "P4/mmm", "cell": {"a": 3.913, "c": 11.727}, "sites": [["Nb", "2g", 0, 0, 0.3305], ["Rh", "1a", 0, 0, 0], ["Ir", "1c", 0.5, 0.5, 0], ["Ir", "2e", 0, 0.5, 0.5], ["Ir", "2h", 0.5, 0.5, 0.3327], ["Ir", "4i", 0, 0.5, 0.1651]]}}, "notes_on_the_results": {"notes": ["The NbIr₃ in the mixture lies 9 meV per atom below a measured form, which is in space group Pm-3m (COD 1538111).", "No lower state came from starting with parallel or opposed spins."]}, "run_times": {"relaxation_and_ground_state": ["The learned potential PET-MAD, first guess at the structure, which DFT may not use (12 atoms): 14 s on 4 vCPUs (AMD EPYC).", "r²SCAN single point, 9 runs (12 atoms): from 7 s (196 k-points, light settings) to 23 s (243 k-points, light settings) on 4 vCPUs, summing to 2.0 min.", "r²SCAN single point, 3 runs (24 atoms, spin-polarised, light settings): from 15 s (100 k-points) to 17 s (128 k-points) on 16 vCPUs (AMD EPYC), summing to 49 s.", "r²SCAN relaxation (12 atoms, 256 k-points, 4 steps): 10 s on 16 vCPUs (AMD EPYC).", "r²SCAN single point with band energies (12 atoms, 256 k-points, bands at 126 k-points): 11 s on 16 vCPUs (AMD EPYC).", "r²SCAN single point with density of states (12 atoms, 128 k-points, 1,024-point k-mesh for the density of states): 15 s on 4 vCPUs (AMD EPYC).", "r²SCAN+SOC single point with density of states (12 atoms, 128 k-points, 1,024-point k-mesh for the density of states): 26 s on 16 vCPUs (AMD EPYC).", "Together these used 36 vCPU-minutes."]}}